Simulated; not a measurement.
{"formula": "CoSbTe", "space_group": "Pmn2_1", "property": "plasma frequency and Fermi velocity", "method": {"name": "r²SCAN", "program": "The DFT code and BoltzTraP2 26.3.1", "known_error": "In our tests on 28 metals, its plasma frequencies missed the measured ones by 13% in the median and were mostly too high, most of all in the magnets Fe and FeSn, at 1.7 and 2.6 times the measured."}, "notes": ["BoltzTraP2 interpolated the bands from 280 irreducible k-points. The sums over the Fermi surface are at 300 K, without spin–orbit coupling. The plasma frequency is Drude's, unscreened. All electrons are taken to have one mean free path λ, which isn't calculated. Correlations that make electrons heavier are left out."], "structure": {"cell": {"a": 3.851, "b": 5.244, "c": 6.217}, "sites": [["Co", "2a", 0, 0.2482, 0], ["Sb", "2a", 0, 0.4768, 0.359], ["Te", "2a", 0, 0.0329, 0.6346]], "relaxed_in": "r²SCAN", "starting_structure": "a calculated one from the Alexandria database"}, "values": {"plasma_frequency_eV": 1.88, "rms_fermi_velocity_1e5_m_per_s": 3.64, "resistivity_times_mean_free_path_1e-16_ohm_m2": 57.0, "lowest_plasma_frequency_eV": 1.42, "highest_plasma_frequency_eV": 2.28, "resistivity_times_mean_free_path_along_best_axis_1e-16_ohm_m2": 44.9, "resistivity_times_mean_free_path_along_worst_axis_1e-16_ohm_m2": 84.5}, "ground_state": {"method": "r²SCAN", "program": "dft", "energy_above_hull_meV_per_atom": 0, "magnetic_order": "none"}, "notes_on_the_results": {"notes": ["The plasma frequency is 2.28 eV along a, 1.83 along c and 1.42 along b, with a root mean square of 1.88. On their own k-mesh, these sums have 0.21 states per eV and atom at the Fermi level.", "The resistivity times λ is 44.9 × 10⁻¹⁶ Ω m² along a, 53.9 along c and 84.5 along b, with a harmonic mean of 57.0."]}, "run_times": {"this_property": ["r²SCAN single point with band energies (6 atoms, 360 k-points, bands at 112 k-points): 24 s on 4 vCPUs (AMD EPYC).", "r²SCAN single point with band energies, 2 runs (6 atoms, 360 k-points): 10 s (bands at 280 k-points) and 16 s (bands at 320 k-points) on 16 vCPUs (AMD EPYC).", "BoltzTraP2, band interpolation and Boltzmann transport, 2 runs (6 atoms, 4 bands): 2 s (112 irreducible k-points) and 3 s (280 irreducible k-points) on 4 vCPUs (Intel Xeon).", "Together these used 8.9 vCPU-minutes."]}}